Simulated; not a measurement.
{"formula": "BaYMg17", "space_group": "R3m", "property": "orbital make-up of the electronic states", "method": {"name": "r²SCAN, with Löwdin's projections of the states", "program": "our DFT code", "known_error": "In our tests on 61 crystals, our DFT code and VASP agreed within 0.05 eV on a centre and 1 point on a share nine times in ten, but another choice of orbitals often changes a share by 10 to 60% of itself, and typically moves a centre by 0.1 eV, or by 0.3 for an early metal's d and 0.7 for a metal's p."}, "notes": ["Our DFT code projects the states on free atoms' orbitals, made orthogonal by Löwdin's method, and our own script averages over energy, so counts and shares are approximate.", "A shell's centre is the mean energy of the middle 80% of its filled states, over all its element's atoms, and its marks are the means around their 10% and 90% points. Its count includes its share of the bonds, so a formally empty shell has one too.", "Energies are from the Fermi level, and states are counted down to −17 eV. A shell may have gaps between its marks, so its centre is a mean and needn't be a level. Weight in a distant band can pull a mark far out, and the centre too.", "Densities of states are of both spins, and are converged to about 5%, except beside narrow peaks and in dips. Those at the Fermi level are averaged over about 0.1 eV, so beside a steep edge they take in its tail.", "The empty d shell of Ba is projected on for the shares, and not for the counts.", "The d shells of Ba and Y are wide enough to take in part of the neighbours' states, so their weight in the filled states and at the Fermi level can be too high.", "These states are calculated without spin–orbit coupling, which would split Ba 5p."], "caution": "Some of these results are doubtful; see the notes after them.", "values": {"filled_shells": {"Ba 5p": {"electrons_per_atom": 6.0, "centre_eV": -13.69, "lower_mark_eV": -13.7, "upper_mark_eV": -13.6}, "Y 4d": {"electrons_per_atom": 2.7, "centre_eV": -1.06, "lower_mark_eV": -3.1, "upper_mark_eV": -0.2}}, "states_at_the_fermi_level_per_eV_per_atom": 0.48, "mean_states_per_eV_per_atom_in_ranges_from_the_fermi_level": {"−1.5 to 0 eV": 0.5, "−0.3 to 0 eV": 0.48, "0 to 0.3 eV": 0.38, "0 to 1.5 eV": 0.44}, "shares_at_the_fermi_level_percent": {"Y 4d": 17, "Ba 5d": 14, "the rest": 69}, "states_at_the_fermi_level_per_eV_per_atom_of_its_element": {"Ba 5d": 1.31, "Y 4d": 1.51}}, "structure": {"cell": {"a": 10.401, "c": 15.326}, "sites": [["Ba", "3a", 0, 0, 0.0011], ["Y", "3a", 0, 0, 0.3341], ["Mg", "3a", 0, 0, 0.5622], ["Mg", "3a", 0, 0, 0.7591], ["Mg", "9b", 0.1671, 0.8329, 0.4969], ["Mg", "9b", 0.1692, 0.8308, 0.1487], ["Mg", "9b", 0.1733, 0.8267, 0.8448], ["Mg", "18c", 0.0375, 0.3666, 0.3301]], "relaxed_in": "r²SCAN", "starting_structure": "a calculated one from the Alexandria database"}, "ground_state": {"method": "r²SCAN", "program": "our DFT code", "energy_above_hull_meV_per_atom": 15, "magnetic_order": "none"}, "notes_on_the_results": {"notes": ["Within 1.5 eV of the Fermi level the density of states, per eV and atom and averaged over about 0.1 eV, is highest (0.69) at the upper end of that range. Within 1.5 eV of the Fermi level it is lowest (0.30) at +0.55 eV.", "The rest of the states lies in shells that aren't named, such as most elements' outer s, or in no orbital, as between the atoms. At the Fermi level it is so large that the named shells are a poor description. Most metals' empty p shells aren't projected on, so their neighbours' counts and shares take in part of that weight."]}, "run_times": {"this_property": ["Our DFT code, r²SCAN single point with density of states, 2 runs (19 atoms, 5×5×5 k-mesh, 9×9×9 k-mesh for the density of states): 55 to 63 s each on 16 vCPUs (AMD EPYC).", "Of these, the runs added for the analysis of the shells (methods run: r²SCAN) used 17 vCPU-minutes.", "Of these, the runs added for the analysis of the Fermi level (methods run: r²SCAN) used 15 vCPU-minutes.", "A calculation may also rest on runs that weren't added for it."]}}